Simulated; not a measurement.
{"material": "amorphous SiO₂/largely crystalline HfO₂ with an oxide layer of 75% Sr and 25% Nd", "family": "dipole layers between amorphous silica and largely crystalline hafnia", "design": {"dopant": "Nd", "codopant": "Sr", "share": 75}, "added_cations_1e14_per_cm2": {"Nd": 1.81, "Sr": 5.44}, "method": "Learned potentials made this structure. NEP89 quenched the two films, and PET-MAD relaxed them, and then, with every mass set to 25 u, melted the middle of the stack at 5000 K, held it at 3200 K for 4.5 ps, cooled it to 1400 K in 9 ps and then to 100 K, and relaxed it. r²SCAN in our DFT code at 500 eV (PAW, Γ point, dipole correction) then relaxed it for up to 12 steps, towards 0.12 eV/Å. Atoms tagged 0 stayed where the potentials put them, and those tagged 2 moved as one body. The undoped stacks' and crystalline oxides' values were calculated beforehand in our DFT code, with the same PAW files. A threshold shift is the vacuum step of a blank, which is the same stack with a layer of HfO₂, less this stack's. The learned potential is poor for open 4f shells, so it melted La in place of Nd, and only the DFT relaxation tells the two apart. There Nd is trivalent, with its 4f electrons held in the core, so their levels are left out of the gap.", "check_against_measurements": "This method missed its check: for six elements, differences between mean shifts were 0.32 V off, where 0.25 was allowed and predicting no change gives 0.44. That supports a large change's direction, and not its size. The other quantities are unchecked. No measured shift was compared for Nd. Measured with Sr alone, in other stacks: the most negative of five caps of unknown dose (Kirsch et al., Applied Physics Letters, 2008), whose shifts were 0.25 to 0.6 V in size (Sivasubramani et al., VLSI Symposium 2007).", "limits": "There is no silicon channel, gate metal or fixed charge, and the layer was put at the interface by hand. The potentials have no explicit long-range electrostatics. PET-MAD's energies favour large dipoles more than r²SCAN's do, so it probably exaggerates differences between layers. The slab's free faces can set its gap. The melt's height is fixed by an assumed volume for each oxide, which the added thickness mostly repeats.", "note": "This is one small glass. Its step scatters from glass to glass by 0.6 to 1.2 V, depending on the layer, so only the mean of many is a prediction. A state's shares are as our DFT code divides it among the atoms, and another division would give other shares.", "caution": "Some of these results are doubtful; see the notes after them.", "zero_of_the_shifts": "The blank only adds HfO₂ to HfO₂, which should shift nothing, yet its vacuum step lies 0.26 ± 0.05 V from that of the stack with no layer, for an unknown cause. So the zero of these shifts is unsure by about that much, and those from the blank were mostly more negative than the measured ones.", "threshold_shift_of_all_cells_V": {"mean": -0.955, "standard_error": 0.083, "cells": 128, "mean_from_the_stack_with_no_layer": -0.69}, "r2SCAN": {"vacuum_step_hafnia_less_silica_eV": -0.821, "slab_gap_eV": 3.039, "highest_filled_state_shares": {"O": 0.93, "Si": 0.0, "Hf": 0.01, "Sr": 0.04, "Nd": 0.02}, "lowest_empty_state_shares": {"O": 0.42, "Si": 0.0, "Hf": 0.56, "Sr": 0.01, "Nd": 0.0}, "threshold_shift_V": -0.145, "largest_force_left_eV_per_angstrom": 0.5, "dopants": {"Nd": {"effective_coordination_number": 5.93, "oxygen_bond_angstrom": 2.404, "share_of_its_oxygens_on_Si": 0.25, "share_of_its_oxygens_on_Hf": 0.92}, "Sr": {"effective_coordination_number": 5.27, "oxygen_bond_angstrom": 2.527, "share_of_its_oxygens_on_Si": 0.54, "share_of_its_oxygens_on_Hf": 0.68}}, "Si_O_Si_bridges": 42, "oxygens_on_one_Si": 12, "O_O_bonds": 0}, "HSE06_on_that_structure": {"vacuum_step_hafnia_less_silica_eV": -0.924, "slab_gap_eV": 4.037}, "structure_from_the_learned_potentials": {"cell_angstrom": [10.5, 10.5, 29.0], "elements": "O Si Si Si O O O Si O O O O O O O Si O O Si Si O O Si O O Si O O Si O Si O Si O Si O O O Si O O O O O Si Si O O O Si O O O O Si O O Si O O O O O Si O Si O Si Si Si O O O O Hf O O O Hf Hf O Hf O Hf Hf O O Hf O O O O Hf O O O O Hf Hf O O O Hf O O Hf O O O O Hf O Hf Hf O O Hf Hf Hf O O O O O O O O O Hf O O Hf Hf Hf Hf O O O O Hf O O O O O Sr Sr Nd O Nd O O Sr O O O O Sr O Sr Sr", "tags": "00010101100101010011101101110001011110000001000010010101011110101100010112121211111222221212111212222222112122211212121121221211112122121122211111111111111111111", "positions_angstrom": [[7.743, 0.365, 5.439], [9.655, 6.299, 8.057], [7.18, 1.645, 6.314], [8.421, 6.209, 10.927], [1.966, 5.513, 5.641], [2.836, 3.992, 9.549], [10.245, 7.582, 7.273], [2.384, 9.449, 10.196], [1.188, 0.017, 10.688], [6.762, 8.245, 5.244], [7.498, 1.3, 7.892], [9.422, 1.197, 10.105], [8.402, 5.485, 7.407], [7.126, 2.171, 11.074], [0.429, 5.288, 7.979], [2.971, 2.394, 13.265], [3.124, 0.401, 6.665], [3.268, 7.054, 7.403], [2.342, 6.72, 11.801], [5.31, 6.037, 11.007], [8.25, 4.589, 10.944], [9.973, 4.476, 5.687], [7.058, 3.696, 11.605], [3.076, 9.442, 13.283], [5.882, 6.712, 7.232], [1.998, 3.9, 10.888], [8.446, 0.288, 12.43], [7.304, 10.234, 10.011], [1.796, 0.036, 7.535], [5.55, 1.588, 6.114], [4.544, 6.226, 7.99], [2.064, 7.992, 10.816], [3.195, 3.532, 8.082], [9.085, 6.682, 9.519], [6.805, 9.102, 16.552], [3.586, 0.589, 19.244], [0.877, 2.749, 10.645], [1.057, 1.199, 8.43], [6.973, 10.341, 8.441], [4.412, 6.795, 5.105], [4.245, 4.676, 7.607], [9.366, 8.758, 5.253], [4.045, 2.17, 8.19], [5.651, 4.459, 11.2], [7.913, 9.271, 5.833], [8.308, 4.665, 6.01], [7.144, 5.593, 5.206], [2.264, 9.379, 8.581], [3.277, 3.161, 14.673], [2.872, 6.86, 5.825], [5.365, 10.351, 8.083], [4.741, 6.438, 9.56], [7.734, 9.245, 7.482], [3.741, 10.073, 10.805], [6.051, 6.814, 5.62], [4.036, 6.512, 11.982], [7.751, 3.126, 5.984], [8.086, 0.832, 10.977], [1.456, 0.649, 16.248], [4.148, 1.333, 12.901], [1.707, 6.947, 13.259], [1.903, 3.441, 7.07], [9.313, 6.82, 12.086], [0.908, 4.65, 6.547], [1.559, 5.432, 11.168], [4.176, 10.217, 12.412], [0.64, 10.018, 6.564], [0.274, 8.526, 6.073], [4.538, 0.976, 7.232], [0.5, 1.335, 9.944], [1.712, 7.989, 5.435], [1.485, 1.822, 13.468], [5.927, 3.076, 15.644], [2.211, 5.749, 22.074], [10.226, 2.332, 19.761], [10.184, 2.254, 21.867], [8.156, 6.324, 14.454], [2.212, 9.249, 22.077], [4.798, 2.116, 19.653], [4.89, 5.521, 19.812], [5.917, 8.866, 15.266], [7.693, 7.638, 18.884], [5.349, 4.904, 17.88], [3.678, 9.248, 23.474], [6.342, 0.505, 22.372], [7.457, 2.256, 22.075], [4.93, 5.754, 21.89], [6.342, 7.503, 22.373], [3.475, 2.729, 17.827], [4.973, 0.502, 23.847], [0.859, 2.67, 18.102], [7.788, 4.005, 23.891], [10.262, 9.441, 19.663], [6.22, 3.949, 20.201], [6.123, 2.077, 18.127], [7.455, 9.255, 22.077], [9.725, 8.679, 14.128], [3.678, 2.248, 23.474], [8.934, 2.253, 23.455], [10.227, 7.504, 23.822], [7.786, 0.506, 23.89], [10.183, 5.752, 21.867], [3.677, 5.748, 23.472], [4.929, 9.254, 21.891], [8.211, 9.446, 19.658], [4.312, 3.997, 16.235], [2.53, 7.498, 23.89], [9.685, 0.522, 18.475], [2.53, 3.998, 23.89], [4.973, 7.5, 23.847], [1.098, 0.498, 22.355], [5.18, 5.555, 15.157], [7.041, 4.779, 14.902], [1.098, 3.998, 22.352], [8.192, 4.242, 16.508], [2.529, 0.498, 23.895], [7.156, 3.931, 18.215], [8.934, 5.752, 23.455], [1.919, 0.822, 18.13], [3.685, 3.812, 20.14], [10.228, 4.0, 23.823], [7.939, 7.932, 16.885], [10.225, 0.503, 23.823], [4.973, 4.002, 23.848], [6.042, 7.26, 20.107], [4.93, 2.255, 21.891], [6.224, 0.672, 20.246], [7.622, 0.046, 16.529], [7.494, 0.611, 18.619], [2.22, 4.772, 16.805], [2.212, 2.247, 22.076], [2.308, 4.248, 18.767], [1.097, 7.499, 22.352], [8.934, 9.253, 23.455], [10.203, 6.708, 14.041], [7.457, 5.754, 22.075], [3.125, 6.16, 19.176], [8.043, 5.66, 18.752], [7.788, 7.503, 23.889], [6.342, 4.004, 22.373], [10.183, 9.253, 21.867], [0.803, 4.023, 20.178], [0.913, 0.703, 20.254], [8.38, 2.547, 19.151], [7.164, 3.636, 13.224], [10.123, 9.409, 16.372], [7.532, 8.442, 13.122], [10.066, 5.781, 17.189], [6.122, 9.172, 18.056], [1.003, 2.98, 15.526], [1.427, 9.383, 18.481], [9.822, 7.629, 18.926], [0.7, 10.104, 13.054], [6.802, 6.765, 11.198], [10.424, 4.833, 14.904], [2.97, 3.504, 12.096], [5.688, 9.844, 12.643], [3.819, 7.592, 14.638], [0.416, 7.236, 15.921], [6.537, 1.189, 14.115], [4.099, 8.848, 19.544]]}, "structure_after_r2SCAN": {"cell_angstrom": [10.5, 10.5, 29.0], "elements": "O Si Si Si O O O Si O O O O O O O Si O O Si Si O O Si O O Si O O Si O Si O Si O Si O O O Si O O O O O Si Si O O O Si O O O O Si O O Si O O O O O Si O Si O Si Si Si O O O O Hf O O O Hf Hf O Hf O Hf Hf O O Hf O O O O Hf O O O O Hf Hf O O O Hf O O Hf O O O O Hf O Hf Hf O O Hf Hf Hf O O O O O O O O O Hf O O Hf Hf Hf Hf O O O O Hf O O O O O Sr Sr Nd O Nd O O Sr O O O O Sr O Sr Sr", "tags": "00010101100101010011101101110001011110000001000010010101011110101100010112121211111222221212111212222222112122211212121121221211112122121122211111111111111111111", "positions_angstrom": [[7.743, 0.365, 5.439], [9.655, 6.299, 8.057], [7.18, 1.645, 6.314], [8.396, 6.167, 10.919], [1.966, 5.513, 5.641], [2.861, 3.929, 9.574], [10.245, 7.582, 7.273], [2.313, 9.429, 10.217], [1.071, -0.051, 10.685], [6.762, 8.245, 5.244], [7.498, 1.3, 7.892], [9.382, 1.223, 10.095], [8.402, 5.485, 7.407], [7.057, 2.148, 11.023], [0.429, 5.288, 7.979], [2.846, 2.446, 13.41], [3.124, 0.401, 6.665], [3.268, 7.054, 7.403], [2.298, 6.667, 11.787], [5.282, 6.006, 11.001], [8.209, 4.546, 10.9], [9.973, 4.476, 5.687], [7.021, 3.667, 11.585], [2.876, 9.395, 13.319], [5.882, 6.712, 7.232], [1.995, 3.852, 10.902], [8.36, 0.3, 12.422], [7.293, 10.213, 10.006], [1.796, 0.036, 7.535], [5.55, 1.588, 6.114], [4.544, 6.226, 7.99], [2.049, 7.947, 10.806], [3.195, 3.532, 8.082], [9.078, 6.668, 9.521], [6.668, 8.719, 16.711], [3.441, 0.427, 19.105], [0.883, 2.695, 10.66], [1.057, 1.199, 8.43], [6.973, 10.341, 8.441], [4.412, 6.795, 5.105], [4.245, 4.676, 7.607], [9.366, 8.758, 5.253], [4.045, 2.17, 8.19], [5.611, 4.428, 11.195], [7.913, 9.271, 5.833], [8.308, 4.665, 6.01], [7.144, 5.593, 5.206], [2.264, 9.379, 8.581], [3.156, 3.277, 14.798], [2.872, 6.86, 5.825], [5.365, 10.351, 8.083], [4.728, 6.434, 9.558], [7.734, 9.245, 7.482], [3.618, 10.117, 10.878], [6.051, 6.814, 5.62], [4.004, 6.472, 11.974], [7.751, 3.126, 5.984], [8.051, 0.836, 10.954], [1.184, 0.497, 16.292], [3.985, 1.305, 13.064], [1.685, 6.809, 13.261], [1.903, 3.441, 7.07], [9.255, 6.744, 12.11], [0.908, 4.65, 6.547], [1.542, 5.391, 11.112], [3.99, 10.199, 12.506], [0.64, 10.018, 6.564], [0.274, 8.526, 6.073], [4.538, 0.976, 7.232], [0.47, 1.305, 9.942], [1.712, 7.989, 5.435], [1.368, 1.894, 13.644], [5.981, 2.774, 15.64], [2.046, 5.361, 22.271], [10.137, 1.968, 19.971], [10.019, 1.866, 22.064], [8.091, 6.27, 14.52], [2.047, 8.861, 22.274], [4.687, 1.823, 19.842], [4.727, 5.182, 19.992], [5.935, 8.58, 15.316], [7.477, 7.35, 19.092], [5.333, 4.67, 18.049], [3.513, 8.86, 23.671], [6.177, 0.117, 22.569], [7.292, 1.868, 22.272], [4.764, 5.366, 22.087], [6.177, 7.115, 22.57], [3.21, 2.87, 17.647], [4.808, 0.114, 24.044], [0.761, 2.282, 18.343], [7.623, 3.617, 24.088], [10.078, 9.101, 19.827], [6.085, 3.598, 20.388], [5.98, 1.862, 18.291], [7.29, 8.867, 22.274], [9.628, 8.623, 14.096], [3.512, 1.86, 23.671], [8.769, 1.865, 23.652], [10.062, 7.116, 24.019], [7.621, 0.118, 24.087], [10.018, 5.364, 22.064], [3.511, 5.36, 23.669], [4.764, 8.866, 22.088], [8.018, 9.184, 19.785], [4.503, 3.747, 16.3], [2.364, 7.11, 24.087], [9.571, 0.217, 18.64], [2.365, 3.61, 24.087], [4.808, 7.112, 24.044], [0.933, 0.11, 22.552], [5.297, 5.354, 15.259], [7.151, 4.648, 14.946], [0.932, 3.61, 22.549], [8.064, 4.092, 16.681], [2.364, 0.11, 24.092], [7.107, 3.71, 18.451], [8.769, 5.364, 23.652], [1.661, 0.443, 18.18], [3.547, 3.468, 20.233], [10.063, 3.612, 24.02], [7.881, 7.624, 17.069], [10.06, 0.115, 24.02], [4.808, 3.614, 24.045], [5.882, 6.935, 20.351], [4.765, 1.867, 22.088], [6.025, 0.316, 20.38], [7.414, -0.299, 16.85], [7.395, 0.412, 18.798], [1.177, 4.739, 17.316], [2.047, 1.859, 22.273], [2.046, 4.042, 18.933], [0.932, 7.111, 22.549], [8.768, 8.865, 23.652], [10.191, 6.586, 14.087], [7.291, 5.366, 22.272], [3.007, 5.882, 19.361], [7.932, 5.393, 19.039], [7.622, 7.115, 24.086], [6.177, 3.616, 22.57], [10.018, 8.865, 22.064], [0.676, 3.634, 20.428], [0.779, 0.301, 20.453], [8.29, 2.258, 19.316], [7.148, 3.572, 13.197], [9.908, 9.253, 16.391], [7.479, 8.356, 13.139], [9.706, 5.766, 17.205], [5.843, 8.534, 18.123], [0.96, 2.946, 15.794], [1.204, 9.046, 18.561], [9.627, 7.306, 19.167], [0.547, 10.19, 13.148], [6.776, 6.725, 11.191], [10.21, 4.659, 14.874], [2.911, 3.478, 12.164], [5.484, 9.735, 12.765], [3.878, 7.505, 14.54], [0.293, 7.162, 15.881], [6.449, 1.109, 13.971], [3.956, 8.622, 19.727]]}, "notes_on_the_results": {"known_limit": "Where our DFT code holds a lanthanide's 4f shell in the core, it uses pslibrary's PAW files with an added f projector. That projector was set by agreement with VASP, so a repeat in VASP isn't wholly independent. "}, "run_times": ["melt and quench of 2 cells with the learned potential PET-MAD, 64 runs (161 atoms): 1,930 to 5,712 s each on 4 vCPUs (AMD EPYC, Intel Xeon).", "r²SCAN relaxation in our DFT code, 128 runs (161 atoms): 146 to 1,354 s each on 16 vCPUs (AMD EPYC, Intel Xeon).", "HSE06 single point in our DFT code, 4 runs (161 atoms): 535 to 1,103 s each on 16 vCPUs (AMD EPYC, Intel Xeon)."]}